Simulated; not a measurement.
{"formula": "Na2CeS3", "space_group": "C2/m", "property": "phonon spectrum", "method": {"name": "harmonic phonons by finite displacements in r²SCAN", "program": "The DFT code for the forces and phonopy 4.13 for the interpolation, with our own scripts for the force constants and sums", "known_error": "In our tests of r²SCAN on insulators without moments, the highest optical frequency at Γ, without any longitudinal shift, was typically 1.3% from the measured one (91 crystals) and the entropy at 298 K 1.2% (62), with nine in ten within about 6 and 4%, but one soft polar mode was 30% too low."}, "notes": ["The force constants are from frozen waves at 6 distinct wavevectors, on a superlattice that is at least 13 Å across.", "The LO–TO splitting is from Born charges and ε∞ found by perturbation theory with r²SCAN.", "The optical frequencies at Γ are without the shift of the longitudinal modes.", "The sums over the modes are given whether or not the crystal survives to each temperature, and leave out anharmonicity and thermal expansion.", "An instability between the calculated wavevectors could be missed, as could a weak one to a uniform strain.", "The Debye temperature is that of a Debye spectrum with the same mean frequency, and can lie far from the usual one, which rests on the sound waves.", "The dispersion's lines are in the reciprocal axes of the conventional cell, and run from Γ up to the wave that doubles the primitive cell. A point with * is interpolated, which is least sure for the lowest branches, and can make a real mode imaginary. At ζ = 0 the longitudinal modes have their shift for that direction.", "Wavevectors q are in the reciprocal axes of the conventional cell. After ≡ comes the shortest equivalent one.", "The remaining notes are on the crystal's structure and ground state.", "r²SCAN leaves the 4f electron of trivalent Ce at the Fermi level, which can make an insulator a metal. A partly filled 4f shell has several states in r²SCAN, and a calculation can end in one that is up to 0.1 eV per atom above the lowest.", "The gap in r²SCAN is typically 20 to 30% too narrow, by our tests."], "caution": "The crystal's structure or ground state is in some doubt; see the notes after the results.", "values": {"has_imaginary_modes": false, "highest_frequency_cm-1": 315, "optical_frequencies_at_gamma_cm-1": [88, 105, 109, 118, 119, 126, 127, 128, 129, 141, 146, 151, 158, 159, 162, 164, 175, 186, 188, 189, 207, 208, 210, 217, 219, 221, 227, 228, 243, 245, 256, 272, 292], "highest_longitudinal_frequency_at_gamma_cm-1": 315, "frequencies_at_zone_boundary_cm-1": {"q = (0, 0, 1/2)": [47, 47, 75, 88, 94, 101, 116, 118, 121, 124, 131, 135, 142, 147, 150, 152, 154, 160, 170, 178, 187, 187, 190, 207, 212, 216, 218, 220, 223, 226, 228, 243, 246, 283, 292, 298], "q = (1, 0, 0) ≡ (0, 1, 0)": [56, 62, 71, 90, 97, 103, 112, 113, 118, 119, 126, 129, 133, 138, 138, 150, 161, 162, 173, 174, 186, 188, 198, 204, 210, 212, 217, 218, 222, 232, 237, 255, 262, 271, 301, 304], "q = (1/2, 1/2, 0)": [59, 61, 71, 96, 100, 108, 110, 111, 113, 121, 122, 131, 138, 141, 145, 150, 152, 166, 175, 175, 184, 187, 191, 207, 209, 212, 219, 220, 230, 233, 238, 248, 257, 271, 299, 301], "q = (1, 0, 1/2) ≡ (0, 1, 1/2)": [62, 66, 72, 94, 99, 103, 107, 113, 115, 117, 118, 132, 133, 136, 146, 159, 159, 170, 173, 173, 186, 188, 189, 206, 208, 214, 216, 222, 228, 230, 247, 248, 264, 264, 288, 296], "q = (1/2, 1/2, 1/2)": [62, 65, 68, 91, 96, 104, 107, 114, 115, 116, 123, 125, 130, 140, 142, 150, 160, 169, 173, 180, 181, 191, 194, 205, 209, 214, 216, 217, 223, 230, 241, 257, 265, 268, 295, 296]}, "dispersion_cm-1": {"(ζ, 0, 0)": {"ζ = 0": [0, 0, 0, 88, 105, 109, 118, 119, 126, 127, 128, 129, 143, 146, 151, 158, 160, 162, 164, 175, 188, 189, 193, 208, 210, 215, 217, 221, 225, 228, 243, 245, 255, 272, 292, 314], "ζ = 1/2*": [61, 66, 77, 87, 98, 105, 109, 113, 114, 118, 128, 133, 137, 138, 142, 153, 158, 166, 170, 175, 185, 188, 189, 201, 212, 216, 220, 221, 228, 235, 235, 251, 253, 273, 295, 305], "ζ = 1": [56, 62, 71, 90, 97, 103, 112, 113, 118, 119, 126, 129, 133, 138, 138, 150, 161, 162, 173, 174, 186, 188, 198, 204, 210, 212, 217, 218, 222, 232, 237, 255, 262, 271, 301, 304]}, "(0, ζ, 0)": {"ζ = 0": [0, 0, 0, 88, 105, 109, 118, 119, 127, 128, 129, 129, 141, 146, 151, 158, 159, 162, 164, 175, 186, 188, 200, 207, 208, 210, 219, 221, 225, 227, 243, 245, 256, 272, 292, 315], "ζ = 1/2*": [29, 37, 61, 84, 100, 105, 115, 116, 124, 128, 131, 131, 131, 133, 144, 159, 161, 165, 167, 180, 184, 187, 199, 205, 209, 213, 215, 221, 223, 227, 249, 250, 255, 271, 295, 311], "ζ = 1": [56, 62, 71, 90, 97, 103, 112, 113, 118, 119, 126, 129, 133, 138, 138, 150, 161, 162, 173, 174, 186, 188, 198, 204, 210, 212, 217, 218, 222, 232, 237, 255, 262, 271, 301, 304]}, "(0, 0, ζ)": {"ζ = 0": [0, 0, 0, 88, 105, 110, 118, 119, 126, 128, 129, 131, 142, 146, 151, 158, 159, 162, 169, 175, 188, 189, 199, 208, 210, 214, 217, 221, 227, 228, 228, 243, 245, 272, 292, 301], "ζ = 1/4*": [31, 32, 50, 88, 100, 109, 112, 118, 124, 124, 133, 137, 137, 149, 149, 157, 158, 161, 173, 174, 185, 188, 196, 208, 210, 216, 217, 220, 225, 227, 230, 243, 244, 278, 292, 300], "ζ = 1/2": [47, 47, 75, 88, 94, 101, 116, 118, 121, 124, 131, 135, 142, 147, 150, 152, 154, 160, 170, 178, 187, 187, 190, 207, 212, 216, 218, 220, 223, 226, 228, 243, 246, 283, 292, 298]}}, "density_of_states": {"bin_width_cm-1": 20, "percent_of_modes": [0, 1, 3, 5, 5, 11, 13, 8, 9, 9, 12, 9, 6, 3, 4, 1]}, "mean_frequency_cm-1": 170, "mean_frequency_by_element_cm-1": {"Na": 146, "Ce": 129, "S": 201}, "debye_temperature_of_the_mean_frequency_K": 327, "widest_gap_cm-1": 0, "zero_point_energy_meV_per_atom": 31.7, "vibrational_free_energy_meV_per_atom": {"50 K": 31, "100 K": 28, "200 K": 10, "298 K": -19, "600 K": -151, "1000 K": -385}, "vibrational_entropy_J_per_K_mol_atoms": {"50 K": 2.9, "100 K": 10.5, "200 K": 23.7, "298 K": 32.8, "600 K": 49.6, "1000 K": 62.3}, "isochoric_heat_capacity_J_per_K_mol_atoms": {"50 K": 6.5, "100 K": 15.5, "200 K": 21.8, "298 K": 23.4, "600 K": 24.6, "1000 K": 24.8}, "isochoric_specific_heat_at_298_K_J_per_g_K": 0.498, "mean_on_site_force_constant_N_per_m": {"Na": 31, "Ce": 182, "S": 83}, "rms_displacement_along_one_axis_at_298_K_Å": {"Na": 0.143, "Ce": 0.091, "S": 0.106}, "rms_displacement_along_one_axis_at_0_K_Å": {"Na": 0.074, "Ce": 0.036, "S": 0.056}, "rms_displacement_by_axis_at_298_K_Å": {"Na": {"a": 0.147, "b": 0.141, "c": 0.142}, "Ce": {"a": 0.086, "b": 0.085, "c": 0.099}, "S": {"a": 0.106, "b": 0.105, "c": 0.107}}}, "structure": {"cell": {"a": 7.043, "b": 12.189, "c": 6.96, "beta": 109.84}, "sites": [["Na", "2a", 0, 0, 0], ["Na", "2d", 0, 0.5, 0.5], ["Na", "4g", 0, 0.3399, 0], ["Ce", "4h", 0, 0.1673, 0.5], ["S", "4i", 0.2239, 0, 0.7322], ["S", "8j", 0.2454, 0.1772, 0.2699]], "relaxed_in": "r²SCAN", "starting_structure": "a calculated one, made by putting other elements into a structure from the Materials Project or the Crystallography Open Database and relaxing it with the learned potential PET-OMat"}, "ground_state": {"method": "r²SCAN", "program": "dft", "energy_above_hull_meV_per_atom": 0, "magnetic_order": "none"}, "notes_on_the_results": {"notes": ["The zone's boundary is listed only where a wave doubles the cell. The softest mode there has 66% of its kinetic energy on Ce and 30% on S, and moves the atoms mostly along b. Ce moves furthest.", "The spectrum has no gap wider than 6 cm⁻¹.", "The remaining notes are on the crystal's structure and ground state.", "Its Ce comes out tetravalent, with no moment, which is doubtful in a compound without N, O, F or Cl: in our tests Ce was trivalent in all 30 such compounds that had a gap and a measured structure, though most of their formulas ask for that. So the real crystal, if it exists, may have moments on Ce, and then a narrower gap or none, whatever the method's usual error."]}, "run_times": {"this_property": ["r²SCAN single point (12 atoms, 128 k-points): 25 s on 4 vCPUs (Intel Xeon).", "r²SCAN single point, 98 runs: from 11 s (12 atoms, 128 k-points) to 68 s (24 atoms, 64 k-points) on 16 vCPUs, summing to 55 min.", "r²SCAN DFPT permittivity and Born charges with their ground state (12 atoms, 4×4×4 k-mesh, 4×4×4 k-mesh for the field's response in a reduced basis, 6×6×6 k-mesh for the sum of the electric susceptibility): 3.5 min on 16 vCPUs (Intel Xeon).", "phonopy, phonon spectrum and thermal properties from given force constants (12 atoms): 4 s on 4 vCPUs (AMD EPYC).", "phonopy, phonon density of states from given force constants (12 atoms): 2 s on 4 vCPUs (AMD EPYC).", "phonopy, phonon dispersion from given force constants (12 atoms): 2 s on 4 vCPUs (AMD EPYC).", "Together these used 16 vCPU-hours."]}}